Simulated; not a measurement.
{"material": "amorphous Ge₃₉Sb₂₈Se₃₃", "family": "selector and phase-change alloys", "design": {"base": "Ge", "second": "Sb", "second_percent": 28, "third": "Se", "third_percent": 33, "fourth": null, "fourth_percent": 0}, "nominal_atomic_percent": {"Ge": 39.0, "Sb": 28.0, "Se": 33.0}, "method": "One cell of this glass, which learned potentials quenched from the melt and DFT then relaxed. One cell's values scatter about the glass's. The melts were cooled under a load, which was chosen to bring six trial glasses near their measured densities. So fast a quench leaves more disorder than a real glass has, and the composition may really crystallise or unmix. VASP then calculated the cells in r²SCAN+rVV10 at one k-point, without spin. A cell counts as relaxed if no force is over 0.15 eV/Å. A learned potential proposes how the ions follow a strain or a field, and directions in which it slides are pinned. That can leave one cell's modulus a fifth too high. The moduli are Voigt's averages, an upper bound. Neighbours are counted within 0.4 Å of the sum of their covalent radii but not across four-membered rings, and their means are over the atoms. The mean bond length averages each kind of bond's median. The formation energy is from the elements' crystals and molecules, whose runs had their own cutoff and k-meshes, with no correction. The electrons' responses are plain r²SCAN's. The spectrum is of independent electrons on a finer mesh, with the empty bands raised by HSE06's shift. Tauc's line is fitted where α is 100,000 to 400,000 per cm. The index is at 1550 nm, from that spectrum alone. The index leaves out the defects' absorption, below the Tauc gap or under 0.25 eV in r²SCAN. A nearly gapless cell's index can be a fifth from the others'.", "check_against_measurements": {"summary": "Against measurements on chalcogenide films and glasses, this method's mean error, and its root-mean-square error in a change, were: density 3% low and 4% (32 cases, and 1 with no value); Young's modulus 14% low and 20% (32 cases); index 7% high and 11% (18 cases); dielectric constant κ 4% high and 24% (8 cases, and 2 with no value); Tauc gap 22% low and 29% (27 cases). Over amorphous materials of all sorts, they were 1% high and 2% for 50 bond lengths, and 1% high and 13% for 53 coordination numbers. Between like materials the Tauc gap did no better than predicting no change. There were too few cases to judge dielectric constant κ. No formation energy or thermal conductivity was compared.", "properties": {"density": {"bar": "met", "least_change_taken_as_resolved": "10%"}, "Young's modulus": {"bar": "missed, with an error in a change of 20%, against a bar of 13% and 44% for predicting no change", "least_change_taken_as_resolved": "22%"}, "refractive index": {"bar": "missed, with an error in a change of 11%, against a bar of 3.5% and 22% for predicting no change", "least_change_taken_as_resolved": "13%"}, "mean bond length": {"bar": "missed, with an error in a change of 2.7% among films, against a bar of 2% and 22% for predicting no change", "least_change_taken_as_resolved": "4%"}, "mean coordination number": {"bar": "missed, with an error in a change of 13% (15% among films), against a bar of 10% and 69% for predicting no change", "least_change_taken_as_resolved": "17%"}}, "failed": {"Tauc gap, between like materials": "an error in a change of 29%, against a bar of 9% and 24% for predicting no change"}}, "atoms_in_the_cell": {"Ge": 39, "Sb": 28, "Se": 33}, "density_g_per_cm3": 5.284, "youngs_modulus_gpa": 37.411, "mean_coordination": 3.12, "mean_bond_length_angstrom": 2.575, "formation_energy_ev_per_atom": -0.023, "bulk_modulus_gpa": 27.227, "shear_modulus_gpa": 14.717, "failures": [], "structure_from_the_learned_potential": {"cubic_cell_side_angstrom": 14.039, "positions_angstrom": {"Ge": [[2.446, 6.901, 5.326], [6.207, 0.657, 6.863], [8.923, 11.424, 5.296], [6.911, 7.459, 10.178], [5.644, 9.479, 9.564], [8.075, 2.788, 10.05], [13.98, 1.486, 0.525], [1.17, 2.119, 4.147], [7.619, 13.558, 5.084], [11.209, 0.726, 11.745], [11.972, 10.878, 8.161], [6.444, 6.837, 13.75], [7.524, 12.928, 11.531], [11.859, 1.068, 1.806], [4.077, 0.234, 3.565], [9.43, 4.841, 9.991], [5.153, 5.832, 10.56], [7.571, 2.548, 7.697], [12.401, 2.835, 11.06], [9.054, 0.591, 10.53], [9.38, 12.913, 0.831], [12.05, 4.406, 4.126], [13.301, 13.266, 11.462], [0.659, 9.804, 12.272], [1.816, 5.32, 1.408], [6.663, 4.752, 7.231], [4.452, 5.424, 8.194], [6.587, 2.99, 4.058], [1.055, 13.856, 9.682], [5.129, 12.956, 8.22], [4.801, 1.822, 5.254], [8.174, 6.306, 8.464], [12.138, 6.279, 1.53], [1.794, 3.255, 11.706], [11.359, 11.106, 5.749], [10.041, 8.399, 3.633], [2.862, 3.328, 5.495], [1.533, 2.835, 1.852], [1.743, 13.735, 4.034]], "Sb": [[3.421, 9.326, 8.11], [11.993, 4.867, 9.298], [0.636, 8.196, 10.045], [7.365, 9.724, 6.564], [5.829, 3.336, 11.421], [9.646, 5.7, 12.507], [1.302, 12.057, 6.02], [2.045, 4.269, 7.965], [5.974, 12.469, 3.246], [12.063, 7.335, 10.875], [9.962, 2.34, 6.475], [2.852, 11.421, 12.315], [3.782, 0.05, 10.351], [5.477, 13.772, 13.061], [9.5, 13.667, 8.101], [3.912, 1.654, 1.34], [10.302, 9.343, 9.571], [12.272, 12.367, 2.367], [3.2, 8.37, 1.895], [3.885, 6.895, 12.702], [9.643, 8.03, 7.093], [8.267, 8.223, 12.348], [4.136, 11.403, 6.273], [3.718, 11.16, 1.074], [13.969, 6.411, 13.638], [8.907, 1.553, 3.907], [5.892, 8.85, 2.974], [7.266, 11.531, 9.04]], "Se": [[11.946, 13.18, 8.737], [13.077, 2.526, 5.131], [8.96, 10.616, 3.037], [0.227, 10.394, 8.586], [13.378, 6.287, 3.623], [0.324, 8.875, 0.408], [3.396, 4.532, 13.722], [10.718, 8.129, 1.272], [12.662, 11.115, 12.236], [10.245, 1.176, 13.928], [12.134, 13.182, 4.836], [6.032, 9.972, 0.633], [1.877, 8.843, 4.123], [1.481, 5.397, 10.594], [7.075, 13.902, 1.256], [6.995, 6.726, 2.033], [4.175, 2.401, 9.324], [12.221, 9.339, 4.524], [7.436, 4.573, 13.416], [0.769, 6.331, 6.844], [13.56, 3.469, 13.088], [10.455, 4.925, 5.763], [5.607, 3.51, 1.951], [6.881, 5.216, 4.924], [1.075, 0.064, 12.948], [0.22, 2.126, 9.665], [4.779, 9.717, 11.772], [4.486, 7.425, 6.657], [1.219, 0.235, 7.287], [11.112, 4.12, 1.943], [9.107, 11.671, 12.782], [3.358, 5.207, 3.962], [0.907, 12.743, 2.058]]}}, "structure_relaxed_by_dft": {"cubic_cell_side_angstrom": 14.062, "positions_angstrom": {"Ge": [[2.453, 6.928, 5.252], [6.207, 0.669, 6.856], [8.886, 11.459, 5.295], [6.905, 7.457, 10.223], [5.671, 9.524, 9.619], [8.056, 2.78, 10.116], [13.956, 1.564, 0.512], [1.132, 2.133, 4.135], [7.628, 13.62, 5.077], [11.254, 0.708, 11.715], [11.963, 10.859, 8.161], [6.403, 6.802, 13.768], [7.616, 12.899, 11.566], [11.91, 1.045, 1.87], [4.101, 0.261, 3.55], [9.425, 4.841, 10.049], [5.135, 5.804, 10.58], [7.575, 2.539, 7.739], [12.43, 2.822, 11.041], [9.08, 0.565, 10.504], [9.462, 12.949, 0.838], [12.068, 4.462, 4.176], [13.361, 13.31, 11.599], [0.719, 9.862, 12.34], [1.804, 5.342, 1.441], [6.685, 4.751, 7.259], [4.472, 5.428, 8.192], [6.586, 3.002, 4.056], [1.035, 13.885, 9.735], [5.134, 12.964, 8.175], [4.787, 1.851, 5.254], [8.187, 6.316, 8.495], [12.132, 6.318, 1.558], [1.81, 3.273, 11.771], [11.302, 11.164, 5.765], [9.953, 8.311, 3.633], [2.844, 3.373, 5.445], [1.5, 2.863, 1.857], [1.767, 13.771, 4.025]], "Sb": [[3.49, 9.299, 8.098], [11.97, 4.809, 9.22], [0.66, 8.234, 10.142], [7.405, 9.731, 6.63], [5.772, 3.283, 11.465], [9.66, 5.657, 12.584], [1.281, 12.089, 6.023], [2.046, 4.303, 7.908], [6.017, 12.537, 3.196], [12.099, 7.271, 10.829], [9.966, 2.384, 6.522], [2.88, 11.496, 12.361], [3.817, 14.042, 10.302], [5.617, 13.841, 13.033], [9.568, 13.727, 8.048], [3.855, 1.654, 1.298], [10.358, 9.328, 9.65], [12.367, 12.332, 2.317], [3.225, 8.451, 1.879], [3.808, 6.876, 12.668], [9.708, 8.021, 7.149], [8.277, 8.184, 12.396], [4.122, 11.394, 6.247], [3.712, 11.227, 1.088], [13.956, 6.506, 13.678], [8.924, 1.591, 3.913], [5.994, 8.941, 2.921], [7.288, 11.544, 9.009]], "Se": [[11.948, 13.149, 8.864], [13.12, 2.599, 5.222], [8.828, 10.522, 3.065], [0.192, 10.237, 8.417], [13.403, 6.336, 3.628], [0.346, 8.916, 0.472], [3.402, 4.542, 13.785], [10.778, 8.223, 1.276], [12.725, 11.144, 12.334], [10.321, 1.196, 13.92], [12.189, 13.181, 4.778], [6.055, 10.06, 0.577], [1.913, 8.925, 4.112], [1.521, 5.416, 10.608], [7.154, 14.01, 1.22], [6.968, 6.725, 2.024], [4.106, 2.357, 9.319], [12.104, 9.296, 4.633], [7.419, 4.521, 13.453], [0.805, 6.36, 6.812], [13.544, 3.527, 13.094], [10.455, 5.015, 5.8], [5.611, 3.489, 1.923], [6.866, 5.227, 4.957], [1.117, 0.121, 13.015], [0.338, 2.163, 9.738], [4.703, 9.677, 11.8], [4.517, 7.4, 6.617], [1.102, 0.218, 7.342], [11.065, 4.191, 1.994], [9.227, 11.684, 12.844], [3.383, 5.238, 3.853], [0.974, 12.509, 2.146]]}}, "run_times": ["melt and quench on a learned NEP in LAMMPS, and an anneal on PET-MAD-S 1.6, 6 runs (100 atoms): 1,299 to 1,383 s each on 4 vCPUs (AMD EPYC).", "r²SCAN+rVV10 relaxation in VASP, 6 runs (100 atoms): 438 to 1,262 s each on 16 vCPUs (AMD EPYC).", "r²SCAN response to a field in VASP, with no result, 2 runs: 84 to 92 s each on 16 vCPUs (AMD EPYC).", "r²SCAN+rVV10 elastic constants in VASP, 6 runs (100 atoms): 588 to 1,357 s each on 16 vCPUs (AMD EPYC).", "HSE06 levels in VASP, 4 runs (100 atoms): 154 to 244 s each on 16 vCPUs (AMD EPYC).", "r²SCAN optical spectrum in VASP, 4 runs (100 atoms): 397 to 564 s each on 16 vCPUs (AMD EPYC).", "r²SCAN response to a field in VASP, 2 runs (100 atoms): 2,522 to 3,357 s each on 16 vCPUs (AMD EPYC).", "r²SCAN+rVV10 force constants in VASP, 2 runs (100 atoms): 683 to 711 s each on 16 vCPUs (AMD EPYC)."]}